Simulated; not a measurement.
{"material": "amorphous Si₀.₉Sc₀.₁O₁.₉₅ on Si", "family": "amorphous insulators on silicon, germanium and other cubic channels", "design": {"channel": "Si", "host": "Si", "guest": "Sc", "share": 0.1, "nitrogen": 0}, "what": "one cell of amorphous Si₀.₉Sc₀.₁O₁.₉₅", "formula": "Sc4O76Si35", "method": "Quenched from the melt with the learned potential PET-MAD, which also gave the vibrations, and relaxed with its cell in r²SCAN (our DFT code). The gap with vibrations is from one snapshot, so its difference from the gap at rest is noisy. A gap is at Γ. It passes over one filled level for every 20 anions, and up to as many empty ones that are spread over fewer than ten atoms. The optical permittivity is from r²SCAN in VASP.", "check_against_measurements": {"summary": "This method failed its check, against internal photoemission from one group on 12 channels and photoemission from seven groups on silicon. Between channels, a change in the insulator's conduction edge over the channel's valence edge was 0.68 eV off (root mean square), where 0.5 was allowed and predicting no change gives 0.70. A change of insulator was 0.69 eV off for electrons, against 0.64, and 0.87 for holes, against 0.92. Without silica, both were about twice as far off as predicting no change. Against internal photoemission, the conduction edges of insulators other than silica lay 0.5 eV too low on silicon, on average, and 0.5 eV too high on germanium. Barriers for holes were 0.7 eV too high on average, and Al₂O₃'s and HfO₂'s on silicon 0.9 to 2.3 eV too high. Nine of the alloy channels weren't compared, SiGe among them. The channel's gap, which the barrier for electrons subtracts, is unchecked, as are the density, the permittivity and the bonds.", "properties": {}}, "caveats": ["By our own rule, a cell is partly crystallised if its cations' strongest Bragg peak is over half a perfect crystal's. Glassy ones have 0.15 to 0.4 of it, and some lie between.", "The hybrid's gaps of these glasses can miss those of real films by about 2 eV either way. Silica's is 9.9 eV against a measured 8.9 (Afanas'ev and Stesmans, 2000)."], "quench_ps": 13.8, "partly_crystallised": false, "density_g_cm3": 2.45, "optical_permittivity_zz": 2.33, "gap_ev": {"r2scan": 5.72, "hse06": 7.122, "dielectric_dependent_pbe0": 9.928, "dielectric_dependent_pbe0_with_vibrations": 8.633}, "cations": {"Sc": {"anions_around": 5.25, "median_bond_angstrom": 2.115}, "Si": {"anions_around": 4.0, "median_bond_angstrom": 1.62}}, "largest_force_left_ev_angstrom": 0.023, "structure_from_learned_potential": {"lattice_angstrom": [[11.754, 0.0, 0.0], [0.0, 11.754, 0.0], [0.0, 0.0, 11.754]], "sites_fractional": [["O", 0.4908, 0.4653, 0.0067], ["O", 0.011, 0.2531, 0.9767], ["O", 0.9658, 0.546, 0.4999], ["O", 0.1653, 0.4511, 0.4667], ["Si", 0.3001, 0.4539, 0.4381], ["O", 0.1298, 0.0465, 0.6249], ["O", 0.1362, 0.1137, 0.8379], ["Si", 0.131, 0.0471, 0.4867], ["Si", 0.9709, 0.3602, 0.0531], ["Si", 0.4686, 0.6493, 0.4115], ["O", 0.8744, 0.6483, 0.6692], ["Si", 0.7047, 0.0285, 0.5737], ["Si", 0.0017, 0.6704, 0.2694], ["O", 0.5657, 0.6687, 0.911], ["Si", 0.8928, 0.1511, 0.4658], ["O", 0.7785, 0.4467, 0.5963], ["Si", 0.8445, 0.3373, 0.6582], ["Si", 0.7775, 0.4935, 0.9598], ["Si", 0.1103, 0.158, 0.9682], ["Si", 0.0462, 0.4793, 0.4101], ["O", 0.9513, 0.4225, 0.6942], ["O", 0.8276, 0.0378, 0.5101], ["O", 0.8751, 0.6335, 0.2312], ["O", 0.5217, 0.7285, 0.5117], ["Si", 0.0624, 0.8029, 0.4846], ["Si", 0.8944, 0.5256, 0.6156], ["O", 0.7061, 0.3784, 0.9601], ["O", 0.7073, 0.0211, 0.1383], ["O", 0.4195, 0.7328, 0.3103], ["O", 0.6972, 0.1325, 0.9234], ["O", 0.5588, 0.5125, 0.7847], ["Sc", 0.959, 0.9565, 0.8925], ["O", 0.5846, 0.3365, 0.4363], ["O", 0.107, 0.614, 0.9709], ["O", 0.8944, 0.8457, 0.7894], ["O", 0.0689, 0.8405, 0.9813], ["Si", 0.6434, 0.6233, 0.8007], ["Si", 0.1845, 0.6901, 0.6732], ["O", 0.0861, 0.4228, 0.0935], ["O", 0.3088, 0.9951, 0.7496], ["O", 0.3601, 0.3881, 0.748], ["O", 0.7075, 0.0672, 0.7064], ["O", 0.9996, 0.7581, 0.372], ["O", 0.5776, 0.948, 0.9655], ["Si", 0.8619, 0.3323, 0.2974], ["O", 0.0634, 0.7288, 0.1597], ["O", 0.4477, 0.1695, 0.3928], ["O", 0.9273, 0.9279, 0.1912], ["O", 0.1234, 0.9177, 0.4425], ["O", 0.2423, 0.8675, 0.2102], ["O", 0.3282, 0.4144, 0.3117], ["Si", 0.2135, 0.0907, 0.725], ["Si", 0.4867, 0.5523, 0.9002], ["O", 0.8903, 0.3248, 0.161], ["O", 0.4862, 0.2347, 0.6168], ["O", 0.8854, 0.2433, 0.568], ["O", 0.7335, 0.5692, 0.071], ["O", 0.0705, 0.719, 0.7445], ["O", 0.8102, 0.9399, 0.9897], ["O", 0.3062, 0.1255, 0.2208], ["Sc", 0.3858, 0.4234, 0.1607], ["Si", 0.4478, 0.9223, 0.007], ["O", 0.9083, 0.4544, 0.9747], ["Sc", 0.5866, 0.3343, 0.0566], ["O", 0.2835, 0.7731, 0.7176], ["O", 0.6294, 0.1188, 0.5026], ["O", 0.4051, 0.9567, 0.3303], ["O", 0.8986, 0.6987, 0.0162], ["O", 0.1559, 0.7157, 0.5394], ["O", 0.1953, 0.434, 0.8923], ["O", 0.7551, 0.4178, 0.3199], ["O", 0.3867, 0.0455, 0.0244], ["O", 0.2719, 0.2044, 0.6789], ["Si", 0.6899, 0.0168, 0.9979], ["Si", 0.5359, 0.2176, 0.4872], ["Si", 0.1704, 0.4987, 0.0137], ["Si", 0.0348, 0.715, 0.0217], ["O", 0.4475, 0.8547, 0.1261], ["O", 0.248, 0.0945, 0.4339], ["Si", 0.807, 0.6742, 0.1183], ["Si", 0.9468, 0.7625, 0.6983], ["O", 0.5662, 0.5565, 0.3685], ["Si", 0.8061, 0.9185, 0.135], ["O", 0.8961, 0.094, 0.8269], ["Si", 0.5766, 0.7995, 0.6164], ["O", 0.7451, 0.7941, 0.149], ["O", 0.3861, 0.8569, 0.9031], ["O", 0.6492, 0.7123, 0.6972], ["Si", 0.2787, 0.4879, 0.7963], ["Si", 0.3738, 0.8491, 0.2454], ["O", 0.5628, 0.3963, 0.2144], ["Si", 0.3663, 0.2976, 0.6449], ["O", 0.7636, 0.5738, 0.8477], ["O", 0.065, 0.0463, 0.0332], ["O", 0.4291, 0.2597, 0.0883], ["O", 0.0739, 0.5611, 0.3035], ["O", 0.6588, 0.8988, 0.5668], ["O", 0.2791, 0.5239, 0.089], ["O", 0.837, 0.2067, 0.351], ["Si", 0.7731, 0.143, 0.8016], ["O", 0.2268, 0.2034, 0.026], ["O", 0.9764, 0.372, 0.3626], ["O", 0.9673, 0.8296, 0.5791], ["Si", 0.3391, 0.1561, 0.0904], ["Si", 0.6169, 0.429, 0.3383], ["Sc", 0.0946, 0.9152, 0.143], ["O", 0.3619, 0.5765, 0.4616], ["O", 0.0241, 0.1194, 0.4401], ["O", 0.3448, 0.3615, 0.5276], ["Si", 0.3527, 0.0839, 0.3449], ["O", 0.3578, 0.5792, 0.8634], ["O", 0.217, 0.5577, 0.6945], ["O", 0.4823, 0.862, 0.6954], ["O", 0.7764, 0.2748, 0.7591], ["Si", 0.3653, 0.8705, 0.767]]}, "structure_after_r2scan": {"lattice_angstrom": [[12.019, 0.295, 0.14], [0.295, 11.627, 0.021], [0.14, 0.021, 11.547]], "sites_fractional": [["O", 0.4973, 0.4585, 0.001], ["O", 0.0152, 0.2619, 0.9718], ["O", 0.9772, 0.5449, 0.515], ["O", 0.1687, 0.4431, 0.4578], ["Si", 0.3026, 0.4503, 0.4377], ["O", 0.1296, 0.0538, 0.626], ["O", 0.1318, 0.1071, 0.841], ["Si", 0.1304, 0.0512, 0.4862], ["Si", 0.9761, 0.3686, 0.0546], ["Si", 0.4635, 0.6425, 0.4073], ["O", 0.8896, 0.6504, 0.6887], ["Si", 0.7054, 0.0207, 0.5686], ["Si", 0.9994, 0.6742, 0.2734], ["O", 0.5602, 0.6649, 0.9047], ["Si", 0.8885, 0.1482, 0.4669], ["O", 0.7815, 0.4635, 0.6001], ["Si", 0.8322, 0.3419, 0.66], ["Si", 0.7793, 0.5006, 0.9706], ["Si", 0.1118, 0.161, 0.9719], ["Si", 0.0468, 0.4751, 0.4137], ["O", 0.9411, 0.4107, 0.7047], ["O", 0.8285, 0.0323, 0.5079], ["O", 0.8744, 0.6462, 0.2395], ["O", 0.5249, 0.7215, 0.5013], ["Si", 0.0694, 0.8054, 0.4868], ["Si", 0.8995, 0.5265, 0.629], ["O", 0.7193, 0.3818, 0.9796], ["O", 0.695, 0.0345, 0.1401], ["O", 0.4091, 0.7271, 0.3076], ["O", 0.6772, 0.1405, 0.922], ["O", 0.5648, 0.5051, 0.7781], ["Sc", 0.9575, 0.9721, 0.8971], ["O", 0.5809, 0.3264, 0.4315], ["O", 0.1086, 0.6176, 0.9716], ["O", 0.9064, 0.8542, 0.7983], ["O", 0.0642, 0.8486, 0.9841], ["Si", 0.6429, 0.6162, 0.7955], ["Si", 0.1944, 0.6882, 0.6725], ["O", 0.0882, 0.4256, 0.0952], ["O", 0.3063, 0.9895, 0.7444], ["O", 0.371, 0.3795, 0.7533], ["O", 0.7036, 0.0649, 0.703], ["O", 0.0057, 0.7646, 0.3751], ["O", 0.5794, 0.9442, 0.9667], ["Si", 0.8635, 0.3341, 0.3007], ["O", 0.0601, 0.7324, 0.1619], ["O", 0.4438, 0.1623, 0.3923], ["O", 0.9182, 0.941, 0.1934], ["O", 0.1289, 0.9196, 0.4441], ["O", 0.2375, 0.8694, 0.2075], ["O", 0.3411, 0.4108, 0.3108], ["Si", 0.2122, 0.09, 0.726], ["Si", 0.4889, 0.5475, 0.8941], ["O", 0.9005, 0.3289, 0.1647], ["O", 0.4844, 0.22, 0.6153], ["O", 0.8701, 0.2423, 0.5692], ["O", 0.7355, 0.5857, 0.078], ["O", 0.0832, 0.7218, 0.7488], ["O", 0.8055, 0.9514, 0.9912], ["O", 0.3089, 0.1306, 0.2172], ["Sc", 0.3958, 0.4234, 0.1553], ["Si", 0.4501, 0.9193, 0.0023], ["O", 0.9105, 0.4676, 0.9813], ["Sc", 0.5919, 0.3158, 0.0412], ["O", 0.2927, 0.7661, 0.7142], ["O", 0.6293, 0.1073, 0.4911], ["O", 0.3949, 0.9522, 0.3306], ["O", 0.9001, 0.7085, 0.02], ["O", 0.1641, 0.7149, 0.5375], ["O", 0.2017, 0.4334, 0.8929], ["O", 0.7509, 0.4158, 0.3203], ["O", 0.3873, 0.0456, 0.0155], ["O", 0.2715, 0.2044, 0.6876], ["Si", 0.6805, 0.0211, 0.9983], ["Si", 0.5331, 0.2074, 0.4816], ["Si", 0.1726, 0.4993, 0.016], ["Si", 0.0331, 0.7214, 0.022], ["O", 0.4432, 0.8516, 0.1236], ["O", 0.2415, 0.1021, 0.4308], ["Si", 0.8085, 0.687, 0.1241], ["Si", 0.959, 0.7648, 0.7077], ["O", 0.5567, 0.5459, 0.3548], ["Si", 0.8, 0.933, 0.1399], ["O", 0.8805, 0.1065, 0.8286], ["Si", 0.5793, 0.7925, 0.6053], ["O", 0.7435, 0.809, 0.1559], ["O", 0.3952, 0.8529, 0.8971], ["O", 0.6506, 0.7028, 0.6875], ["Si", 0.2869, 0.4838, 0.7976], ["Si", 0.3659, 0.8471, 0.2429], ["O", 0.5709, 0.3755, 0.2044], ["Si", 0.3677, 0.2892, 0.6482], ["O", 0.7597, 0.5701, 0.8496], ["O", 0.0639, 0.0555, 0.0441], ["O", 0.4271, 0.2591, 0.0773], ["O", 0.0672, 0.5581, 0.304], ["O", 0.6633, 0.8903, 0.5609], ["O", 0.2788, 0.52, 0.0898], ["O", 0.8397, 0.2054, 0.3485], ["Si", 0.7577, 0.1486, 0.797], ["O", 0.2263, 0.2048, 0.0216], ["O", 0.9696, 0.374, 0.3727], ["O", 0.975, 0.8312, 0.5848], ["Si", 0.3395, 0.1588, 0.0835], ["Si", 0.6147, 0.4169, 0.3296], ["Sc", 0.0875, 0.9188, 0.1499], ["O", 0.3614, 0.5722, 0.4649], ["O", 0.0199, 0.12, 0.4424], ["O", 0.3437, 0.357, 0.5315], ["Si", 0.3486, 0.085, 0.3432], ["O", 0.3616, 0.5759, 0.8613], ["O", 0.227, 0.5526, 0.6918], ["O", 0.4827, 0.8589, 0.6831], ["O", 0.7511, 0.2821, 0.7538], ["Si", 0.3692, 0.8648, 0.7605]]}, "run_times": ["r²SCAN and HSE06 on the channel's crystal in our DFT code (8 atoms): 26 s on 16 vCPUs (Intel Xeon).", "melt, quench and vibrations of the glass with PET-MAD, 6 runs (115 atoms): 929 to 3,135 s each on 4 vCPUs (AMD EPYC, Intel Xeon).", "r²SCAN relaxation of the glass in our DFT code, 6 runs (115 atoms): 183 to 496 s each on 16 vCPUs (AMD EPYC, Intel Xeon).", "levels of the glass in our DFT code, once with HSE06 and twice with dielectric-dependent PBE0, 6 runs (115 atoms): 244 to 432 s each on 16 vCPUs (AMD EPYC, Intel Xeon).", "melt and quench of the insulator on the channel with PET-MAD, 10 runs (231 atoms): 555 to 1,466 s each on 16 vCPUs (AMD EPYC, Intel Xeon).", "r²SCAN relaxation of the stack in our DFT code, 10 runs (231 atoms): 99 to 175 s each on 16 vCPUs (AMD EPYC, Intel Xeon)."]}